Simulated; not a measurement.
{"formula": "Zn2InPN4", "space_group": "Pmn2_1", "property": "core-level shift in X-ray photoemission", "of": {"line": "In 3d", "reference": "indium, in space group 139"}, "method": {"name": "r²SCAN without spin–orbit coupling, with a core electron taken out of one atom in a supercell of 64 atoms, and the valence electrons relaxed (ΔSCF). Our own script subtracts the reference crystal's result", "program": "VASP 6.6.1, with our DFT code and pydefect 0.10.1 for a charged supercell's images", "known_error": "In our tests on 31 lines of mostly covalent crystals with a gap and no oxygen or halogen, it missed the measured shifts by 0.3 eV on average, usually too high, and by about 0.9 in diamond, AlN and ZnS, while in ionic oxides most shifts were about 1 eV too high."}, "notes": ["The hole leaves the supercell charged. The screening part includes a correction of +0.42 eV for its periodic images, with the electrons' permittivity of 5.2 to 5.5 that our DFT code gives in r²SCAN.", "Counted from the valence band's top, as the known error's measurements of such crystals are too, a shift tells as much of that top as of the atom's charge. Counted from the Fermi level, as most spectra are, the line would lie higher by up to that top's real distance from the conduction band. The top is r²SCAN's, whose error differs between kinds of state, so a small shift between two crystals with unlike tops may be the functional's.", "A positive shift is a higher binding energy than the reference's. The initial-state part is from the level's depth in the ground state, and the screening part is positive where the hole is screened less well than in the reference. Satellites, vibrations and surfaces are left out.", "The level's depth is from the crystal's own cell, and the screening part from two runs of the supercell with the same settings, with the hole and without. There the hole's atom is a species of its own, and the others may have softer PAW files.", "The reference was calculated at its measured structure.", "The remaining notes are on the crystal's structure and ground state.", "The gap in r²SCAN is typically 20 to 30% too narrow, by our tests."], "structure": {"cell": {"a": 6.389, "b": 5.513, "c": 5.226}, "sites": [["Zn", "4b", 0.2477, 0.1694, 0], ["In", "2a", 0, 0.3476, 0.4986], ["P", "2a", 0, 0.6806, 0.0015], ["N", "2a", 0, 0.3912, 0.9101], ["N", "2a", 0, 0.6958, 0.3169], ["N", "4b", 0.2095, 0.8222, 0.8866]], "relaxed_in": "r²SCAN", "starting_structure": "a calculated one from the Alexandria database"}, "values": {"binding_energy_from_the_valence_band_top_eV": 443.72, "binding_energy_shift_eV": -0.18, "initial_state_part_eV": -1.42, "screening_part_eV": 1.24, "counted_from": "the valence band's top", "reference_counted_from": "the Fermi level"}, "ground_state": {"method": "r²SCAN", "program": "our DFT code", "energy_above_hull_meV_per_atom": 0, "magnetic_order": "none"}, "run_times": {"this_property": ["Our DFT code, r²SCAN DFPT permittivity and Born charges with their ground state (16 atoms, 96 k-points, further k-points of its own for the field's response): 20 s on 16 vCPUs (AMD EPYC).", "pydefect, image-charge correction: 2 s on 4 vCPUs (Intel Xeon).", "Its runs, timed or not, include those on its reference."]}}